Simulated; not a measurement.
{"material": "Cu(001) on Zr-ended CaZrO₃(010) (orthorhombic perovskite structure)", "family": "metal films on oxides and halides", "design": {"metal": "Cu(001)", "substrate": "CaZrO3(010):Zr"}, "interface": "Cu(001) on Zr-ended CaZrO₃(010) (orthorhombic perovskite structure)", "metal_structure": "fcc", "model": "A clean film on a clean face, at 0 K. It is strained to a common cell with at least six of its atoms to a layer, and never to a smaller one or a multiple of that, even where the two lattices match, so it usually meets the face at many different sites. The work of adhesion is the work to part them, or twice the metal's surface energy if that is less. The contact angle follows from it by the Young–Dupré equation.", "method": "r²SCAN+rVV10 with PAW at 450 eV, in the DFT code. The learned potential PET-MAD searched for the face's reconstruction and the film's placing, and DFT relaxed the lowest that it found, with the ceramic's lower half held and the film's outer layers rigid. There is no dipole correction. Each material's crystal and surface energy, and an insulator's band edges, were calculated once beforehand, and aren't among this design's timed runs.", "check_against_measurements": {"summary": "The work of adhesion was compared with published wetting, mostly read at second hand (Harding 1970, Ogino 1973, Li 1992, Gladkikh 2015, and others). Nearly all is of liquid drops, whose works were divided by 0.78, the median ratio of the liquids' measured tensions to the calculated surface energies. On 46 pairs, changes were 0.73 J/m² off, against 0.84 for predicting none, but changes of substrate alone were no better than predicting none, and Fe, Co and Ni on silica came out about 1 J/m² too low. So the least change is supported only for a change of metal. A single contact angle, fitted to all pairs, does better, at 0.60. Pairs that reacted in the laboratory were left out, though some are allowed here, such as Ti on MgO. The angle was not scored, and the height and the barrier are unchecked. Three pairs that were found later, on Y₂O₃ and BaTiO₃, were missed by 0.4 to 0.6 J/m², and leave those figures nearly as they are. Only 16 of the listed crystals were compared, so the rest are unchecked, as are films of Sb, Bi and compounds.", "properties": {"work of adhesion": {"bar": "missed, with an error in a change of 0.73 J/m² where at most 0.45 was allowed, and 73% of signs right where 80% were needed", "least_change_taken_as_resolved": "0.8 J/m²"}}, "failed": {"a work of adhesion's change between two substrates": "an error in a change of 0.68 J/m², against a bar of 0.45 and 0.60 for predicting no change"}}, "warnings": ["This face's ending names its highest atoms, or an ionic crystal's highest cation, which needn't make up its whole outer plane."], "work_of_adhesion_J_per_m2": 1.33, "work_to_part_J_per_m2": 1.33, "work_to_part_before_sides_relax_J_per_m2": 1.67, "work_to_part_by_PET_MAD_J_per_m2": 0.99, "given_back_as_sides_relax_J_per_m2": {"film": 0.11, "ceramic": 0.23}, "contact_angle_degrees": 110, "metal_surface_energy_J_per_m2": 2.02, "ceramic_surface_energy_mean_of_both_faces_J_per_m2": 1.48, "first_layer_above_highest_ceramic_atom_angstrom": 1.88, "first_layer_to_nearest_ceramic_atom": {"Cu–Ca": {"least_angstrom": 4.29, "mean_angstrom": 4.71, "film_atoms": 21, "film_atoms_near_the_least": 10, "near_means_within_angstrom": 0.35}, "Cu–O": {"least_angstrom": 2.0, "mean_angstrom": 2.64, "film_atoms": 21, "film_atoms_near_the_least": 9, "near_means_within_angstrom": 0.35}, "Cu–Zr": {"least_angstrom": 2.76, "mean_angstrom": 3.01, "film_atoms": 21, "film_atoms_near_the_least": 15, "near_means_within_angstrom": 0.35}}, "in_the_top_angstrom_of_a_cell_of_the_bare_face": "4 O and 2 Zr", "area_angstrom2": 128.1, "film_principal_strains": [0.0297, -0.0656], "angle_as_laid_between_film_shortest_in_plane_bond_and_face_shortest_repeat_degrees": 27.3, "k_mesh": [5, 1, 1], "electron_barrier_with_HSE06_edges_eV": 2.21, "ceramic_HSE06_gap_on_its_mesh_eV": 5.66, "barrier_range_over_the_middle_atoms_eV": 0.23, "barrier_definition": "The bulk's HSE06 conduction edge, lined up on the electrostatic potential at the slab's middle atoms, less the slab's r²SCAN+rVV10 Fermi level. The range is the span of those atoms' line-ups. That span is between single sites of a thin, relaxed slab, and isn't the mean's error. In 173 test designs the innermost atoms alone moved the mean by at most about 0.25 eV.", "bulk_HSE06_and_r2SCAN_edges_seconds_on_16_CPUs": 69, "crystals": ["CaZrO₃ is indexed in Pnma, with a = 5.755 Å, b = 7.991 Å, c = 5.565 Å, as DFT relaxed it. It started from the Crystallography Open Database's entry 1532747, which PET-MAD relaxed first."], "structure_relaxed_by_PET_MAD": {"cell_angstrom": [[5.565, 0.0, 0.0], [0.0, 23.021, 0.0], [0.0, 0.0, 32.931]], "elements": ["Ca", "Ca", "Ca", "Ca", "Ca", "Ca", "Ca", "Ca", "O", "O", "O", "O", "O", "O", "O", "O", "O", "O", "O", "O", "O", "O", "O", "O", "Zr", "Zr", "Zr", "Zr", "Zr", "Zr", "Zr", "Zr", "O", "O", "O", "O", "O", "O", "O", "O", "Ca", "Ca", "Ca", "Ca", "Ca", "Ca", "Ca", "Ca", "O", "O", "O", "O", "O", "O", "O", "O", "O", "O", "O", "O", "O", "O", "O", "O", "Zr", "Zr", "Zr", "Zr", "Zr", "Zr", "Zr", "Zr", "O", "O", "O", "O", "O", "O", "O", "O", "Ca", "Ca", "Ca", "Ca", "Ca", "Ca", "Ca", "Ca", "O", "O", "O", "O", "O", "O", "O", "O", "O", "O", "O", "O", "O", "O", "O", "O", "Zr", "Zr", "Zr", "Zr", "Zr", "Zr", "Zr", "Zr", "O", "O", "O", "O", "O", "O", "O", "O", "Ca", "Ca", "Ca", "Ca", "Ca", "Ca", "Ca", "Ca", "O", "O", "O", "O", "O", "O", "O", "O", "O", "O", "O", "O", "O", "O", "O", "O", "Zr", "Zr", "Zr", "Zr", "Zr", "Zr", "Zr", "Zr", "O", "O", "O", "O", "O", "O", "O", "O", "Cu", "Cu", "Cu", "Cu", "Cu", "Cu", "Cu", "Cu", "Cu", "Cu", "Cu", "Cu", "Cu", "Cu", "Cu", "Cu", "Cu", "Cu", "Cu", "Cu", "Cu", "Cu", "Cu", "Cu", "Cu", "Cu", "Cu", "Cu", "Cu", "Cu", "Cu", "Cu", "Cu", "Cu", "Cu", "Cu", "Cu", "Cu", "Cu", "Cu", "Cu", "Cu", "Cu", "Cu", "Cu", "Cu", "Cu", "Cu", "Cu", "Cu", "Cu", "Cu", "Cu", "Cu", "Cu", "Cu", "Cu", "Cu", "Cu", "Cu", "Cu", "Cu", "Cu", "Cu", "Cu", "Cu", "Cu", "Cu", "Cu", "Cu", "Cu", "Cu", "Cu", "Cu", "Cu", "Cu", "Cu", "Cu", "Cu", "Cu", "Cu", "Cu", "Cu", "Cu"], "positions_angstrom": [[2.917, 0.357, 5.663], [2.917, 6.112, 5.663], [2.917, 11.867, 5.663], [2.917, 17.623, 5.663], [5.43, 3.235, 5.663], [5.43, 8.99, 5.663], [5.43, 14.745, 5.663], [5.43, 20.5, 5.663], [3.323, 2.582, 5.5], [3.323, 8.337, 5.5], [3.323, 14.093, 5.5], [3.323, 19.848, 5.5], [5.023, 5.46, 5.5], [5.023, 11.215, 5.5], [5.023, 16.97, 5.5], [5.023, 22.726, 5.5], [1.742, 4.65, 7.01], [1.742, 10.406, 7.01], [1.742, 16.161, 7.01], [1.742, 21.916, 7.01], [1.04, 1.773, 7.01], [1.04, 7.528, 7.01], [1.04, 13.284, 7.01], [1.04, 19.039, 7.01], [2.763, 2.894, 7.43], [2.763, 8.65, 7.43], [2.763, 14.405, 7.43], [2.763, 20.16, 7.43], [0.019, 0.017, 7.43], [0.019, 5.772, 7.43], [0.019, 11.528, 7.43], [0.019, 17.283, 7.43], [3.821, 1.076, 7.862], [3.821, 6.832, 7.862], [3.821, 12.587, 7.862], [3.821, 18.342, 7.862], [4.525, 3.954, 7.862], [4.525, 9.709, 7.862], [4.525, 15.465, 7.862], [4.525, 21.22, 7.862], [2.85, 5.451, 9.476], [2.85, 11.206, 9.476], [2.85, 16.962, 9.476], [2.85, 22.717, 9.476], [5.496, 2.574, 9.476], [5.496, 8.329, 9.476], [5.496, 14.084, 9.476], [5.496, 19.84, 9.476], [2.183, 3.121, 9.471], [2.183, 8.876, 9.471], [2.183, 14.632, 9.471], [2.183, 20.387, 9.471], [0.599, 0.243, 9.471], [0.599, 5.999, 9.471], [0.599, 11.754, 9.471], [0.599, 17.509, 9.471], [4.468, 4.028, 11.0], [4.468, 9.783, 11.0], [4.468, 15.539, 11.0], [4.468, 21.294, 11.0], [3.879, 1.15, 11.0], [3.879, 6.906, 11.0], [3.879, 12.661, 11.0], [3.879, 18.416, 11.0], [0.003, 23.019, 11.458], [0.003, 5.753, 11.458], [0.003, 11.509, 11.458], [0.003, 17.264, 11.458], [2.779, 2.876, 11.458], [2.779, 8.631, 11.458], [2.779, 14.386, 11.458], [2.779, 20.142, 11.458], [1.096, 1.729, 11.929], [1.096, 7.484, 11.929], [1.096, 13.24, 11.929], [1.096, 18.995, 11.929], [1.687, 4.607, 11.929], [1.687, 10.362, 11.929], [1.687, 16.117, 11.929], [1.687, 21.873, 11.929], [2.71, 0.301, 13.465], [2.703, 6.049, 13.478], [2.701, 11.791, 13.479], [2.71, 17.563, 13.471], [0.077, 3.175, 13.472], [0.073, 8.92, 13.47], [0.07, 14.678, 13.468], [0.082, 20.444, 13.476], [3.39, 2.635, 13.473], [3.379, 8.404, 13.487], [3.374, 14.133, 13.49], [3.394, 19.888, 13.47], [4.959, 5.515, 13.475], [4.963, 11.267, 13.492], [4.964, 17.009, 13.479], [4.961, 22.773, 13.47], [1.68, 4.595, 15.026], [1.67, 10.357, 15.043], [1.675, 16.097, 15.014], [1.688, 21.854, 15.0], [1.112, 1.713, 14.999], [1.1, 7.474, 15.011], [1.079, 13.238, 15.044], [1.116, 18.975, 15.026], [2.795, 2.877, 15.464], [2.778, 8.626, 15.483], [2.775, 14.385, 15.468], [2.809, 20.16, 15.455], [5.565, 0.008, 15.453], [5.55, 5.756, 15.466], [5.544, 11.504, 15.484], [5.565, 17.27, 15.458], [3.882, 1.138, 15.916], [3.865, 6.899, 15.93], [3.868, 12.667, 15.958], [3.897, 18.416, 15.917], [4.478, 4.016, 15.922], [4.45, 9.792, 15.979], [4.44, 15.551, 15.942], [4.497, 21.278, 15.902], [2.848, 5.454, 17.527], [2.859, 11.212, 17.549], [2.901, 17.009, 17.481], [2.883, 22.75, 17.524], [5.486, 2.582, 17.522], [5.447, 8.341, 17.572], [5.443, 14.121, 17.485], [5.516, 19.865, 17.488], [2.189, 3.083, 17.491], [2.158, 8.85, 17.515], [2.137, 14.651, 17.531], [2.211, 20.382, 17.482], [0.613, 0.231, 17.473], [0.585, 5.985, 17.485], [0.606, 11.774, 17.523], [0.632, 17.47, 17.503], [4.379, 4.12, 18.912], [4.34, 9.911, 18.993], [4.363, 15.69, 18.929], [4.444, 21.403, 18.891], [3.984, 1.256, 18.925], [3.93, 7.005, 18.926], [3.982, 12.819, 18.918], [4.011, 18.554, 18.892], [0.052, 22.98, 19.428], [0.004, 5.687, 19.428], [0.001, 11.486, 19.454], [0.018, 17.267, 19.442], [2.778, 2.822, 19.45], [2.721, 8.558, 19.471], [2.767, 14.373, 19.444], [2.819, 20.138, 19.431], [1.049, 1.784, 19.787], [0.989, 7.512, 19.821], [1.156, 13.236, 20.034], [1.137, 19.042, 19.804], [1.738, 4.669, 19.77], [1.66, 10.373, 19.837], [1.682, 16.164, 20.038], [1.819, 21.989, 19.76], [6.51, 24.69, 21.797], [4.367, 23.528, 22.028], [7.837, 22.289, 21.728], [7.396, 27.83, 21.78], [5.133, 26.877, 21.979], [8.691, 25.67, 22.175], [6.076, 30.259, 21.802], [9.52, 29.069, 21.986], [6.897, 33.307, 21.844], [4.662, 32.386, 21.97], [8.234, 31.175, 22.193], [7.557, 36.635, 21.99], [5.478, 35.554, 22.055], [8.961, 34.526, 21.964], [6.21, 38.882, 21.925], [4.14, 37.694, 22.048], [6.962, 42.137, 21.819], [4.838, 41.046, 22.086], [8.412, 39.828, 21.732], [5.609, 44.376, 22.022], [9.145, 43.178, 22.125], [8.218, 24.003, 23.788], [6.129, 22.987, 23.744], [3.967, 21.889, 23.81], [9.05, 27.402, 23.81], [6.917, 26.284, 23.763], [4.847, 25.148, 23.819], [7.74, 29.492, 23.79], [5.644, 28.486, 23.73], [8.53, 32.89, 23.828], [6.423, 31.758, 23.788], [4.354, 30.637, 23.818], [9.298, 36.114, 23.818], [7.204, 34.992, 23.797], [5.11, 33.917, 23.802], [7.968, 38.334, 23.769], [5.876, 37.232, 23.823], [8.718, 41.537, 23.794], [6.642, 40.499, 23.76], [4.53, 39.384, 23.789], [7.414, 43.799, 23.754], [5.334, 42.683, 23.833], [6.531, 24.61, 25.65], [4.411, 23.514, 25.65], [7.856, 22.417, 25.65], [7.326, 27.899, 25.65], [5.206, 26.802, 25.65], [8.65, 25.706, 25.65], [6.001, 30.091, 25.65], [9.446, 28.995, 25.65], [6.796, 33.38, 25.65], [4.676, 32.284, 25.65], [8.12, 31.187, 25.65], [7.59, 36.669, 25.65], [5.471, 35.572, 25.65], [8.916, 34.476, 25.65], [6.266, 38.861, 25.65], [4.146, 37.765, 25.65], [7.061, 42.15, 25.65], [4.941, 41.054, 25.65], [8.386, 39.957, 25.65], [5.736, 44.342, 25.65], [9.18, 43.246, 25.65], [8.253, 24.062, 27.43], [6.133, 22.965, 27.43], [4.013, 21.869, 27.43], [9.048, 27.35, 27.43], [6.928, 26.254, 27.43], [4.808, 25.158, 27.43], [7.723, 29.543, 27.43], [5.603, 28.447, 27.43], [8.518, 32.832, 27.43], [6.398, 31.735, 27.43], [4.278, 30.639, 27.43], [9.313, 36.12, 27.43], [7.193, 35.024, 27.43], [5.073, 33.928, 27.43], [7.988, 38.313, 27.43], [5.868, 37.217, 27.43], [8.783, 41.602, 27.43], [6.663, 40.505, 27.43], [4.543, 39.409, 27.43], [7.458, 43.794, 27.43], [5.338, 42.698, 27.43]]}, "structure_relaxed_by_DFT": {"cell_angstrom": [[5.565, 0.0, 0.0], [0.0, 23.021, 0.0], [0.0, 0.0, 32.931]], "elements": ["Ca", "Ca", "Ca", "Ca", "Ca", "Ca", "Ca", "Ca", "O", "O", "O", "O", "O", "O", "O", "O", "O", "O", "O", "O", "O", "O", "O", "O", "Zr", "Zr", "Zr", "Zr", "Zr", "Zr", "Zr", "Zr", "O", "O", "O", "O", "O", "O", "O", "O", "Ca", "Ca", "Ca", "Ca", "Ca", "Ca", "Ca", "Ca", "O", "O", "O", "O", "O", "O", "O", "O", "O", "O", "O", "O", "O", "O", "O", "O", "Zr", "Zr", "Zr", "Zr", "Zr", "Zr", "Zr", "Zr", "O", "O", "O", "O", "O", "O", "O", "O", "Ca", "Ca", "Ca", "Ca", "Ca", "Ca", "Ca", "Ca", "O", "O", "O", "O", "O", "O", "O", "O", "O", "O", "O", "O", "O", "O", "O", "O", "Zr", "Zr", "Zr", "Zr", "Zr", "Zr", "Zr", "Zr", "O", "O", "O", "O", "O", "O", "O", "O", "Ca", "Ca", "Ca", "Ca", "Ca", "Ca", "Ca", "Ca", "O", "O", "O", "O", "O", "O", "O", "O", "O", "O", "O", "O", "O", "O", "O", "O", "Zr", "Zr", "Zr", "Zr", "Zr", "Zr", "Zr", "Zr", "O", "O", "O", "O", "O", "O", "O", "O", "Cu", "Cu", "Cu", "Cu", "Cu", "Cu", "Cu", "Cu", "Cu", "Cu", "Cu", "Cu", "Cu", "Cu", "Cu", "Cu", "Cu", "Cu", "Cu", "Cu", "Cu", "Cu", "Cu", "Cu", "Cu", "Cu", "Cu", "Cu", "Cu", "Cu", "Cu", "Cu", "Cu", "Cu", "Cu", "Cu", "Cu", "Cu", "Cu", "Cu", "Cu", "Cu", "Cu", "Cu", "Cu", "Cu", "Cu", "Cu", "Cu", "Cu", "Cu", "Cu", "Cu", "Cu", "Cu", "Cu", "Cu", "Cu", "Cu", "Cu", "Cu", "Cu", "Cu", "Cu", "Cu", "Cu", "Cu", "Cu", "Cu", "Cu", "Cu", "Cu", "Cu", "Cu", "Cu", "Cu", "Cu", "Cu", "Cu", "Cu", "Cu", "Cu", "Cu", "Cu"], "positions_angstrom": [[2.917, 0.357, 5.663], [2.917, 6.112, 5.663], [2.917, 11.867, 5.663], [2.917, 17.623, 5.663], [5.43, 3.235, 5.663], [5.43, 8.99, 5.663], [5.43, 14.745, 5.663], [5.43, 20.5, 5.663], [3.323, 2.582, 5.5], [3.323, 8.337, 5.5], [3.323, 14.093, 5.5], [3.323, 19.848, 5.5], [5.023, 5.46, 5.5], [5.023, 11.215, 5.5], [5.023, 16.97, 5.5], [5.023, 22.726, 5.5], [1.742, 4.65, 7.01], [1.742, 10.406, 7.01], [1.742, 16.161, 7.01], [1.742, 21.916, 7.01], [1.04, 1.773, 7.01], [1.04, 7.528, 7.01], [1.04, 13.284, 7.01], [1.04, 19.039, 7.01], [2.763, 2.894, 7.43], [2.763, 8.65, 7.43], [2.763, 14.405, 7.43], [2.763, 20.16, 7.43], [0.019, 0.017, 7.43], [0.019, 5.772, 7.43], [0.019, 11.528, 7.43], [0.019, 17.283, 7.43], [3.821, 1.076, 7.862], [3.821, 6.832, 7.862], [3.821, 12.587, 7.862], [3.821, 18.342, 7.862], [4.525, 3.954, 7.862], [4.525, 9.709, 7.862], [4.525, 15.465, 7.862], [4.525, 21.22, 7.862], [2.85, 5.451, 9.476], [2.85, 11.206, 9.476], [2.85, 16.962, 9.476], [2.85, 22.717, 9.476], [5.496, 2.574, 9.476], [5.496, 8.329, 9.476], [5.496, 14.084, 9.476], [5.496, 19.84, 9.476], [2.183, 3.121, 9.471], [2.183, 8.876, 9.471], [2.183, 14.632, 9.471], [2.183, 20.387, 9.471], [0.599, 0.243, 9.471], [0.599, 5.999, 9.471], [0.599, 11.754, 9.471], [0.599, 17.509, 9.471], [4.468, 4.028, 11.0], [4.468, 9.783, 11.0], [4.468, 15.539, 11.0], [4.468, 21.294, 11.0], [3.879, 1.15, 11.0], [3.879, 6.906, 11.0], [3.879, 12.661, 11.0], [3.879, 18.416, 11.0], [0.003, 23.019, 11.458], [0.003, 5.753, 11.458], [0.003, 11.509, 11.458], [0.003, 17.264, 11.458], [2.779, 2.876, 11.458], [2.779, 8.631, 11.458], [2.779, 14.386, 11.458], [2.779, 20.142, 11.458], [1.096, 1.729, 11.929], [1.096, 7.484, 11.929], [1.096, 13.24, 11.929], [1.096, 18.995, 11.929], [1.687, 4.607, 11.929], [1.687, 10.362, 11.929], [1.687, 16.117, 11.929], [1.687, 21.873, 11.929], [2.708, 0.309, 13.457], [2.699, 6.058, 13.471], [2.698, 11.803, 13.473], [2.71, 17.571, 13.461], [0.085, 3.183, 13.466], [0.082, 8.93, 13.464], [0.078, 14.686, 13.464], [0.089, 20.45, 13.472], [3.395, 2.642, 13.462], [3.385, 8.41, 13.474], [3.381, 14.143, 13.475], [3.399, 19.898, 13.459], [4.956, 5.522, 13.464], [4.96, 11.274, 13.477], [4.963, 17.021, 13.466], [4.961, 22.782, 13.46], [1.679, 4.599, 15.003], [1.666, 10.355, 15.01], [1.68, 16.104, 14.981], [1.692, 21.862, 14.98], [1.12, 1.718, 14.978], [1.106, 7.476, 14.987], [1.088, 13.241, 15.02], [1.125, 18.983, 15.006], [2.797, 2.883, 15.45], [2.779, 8.633, 15.465], [2.78, 14.394, 15.453], [2.812, 20.166, 15.442], [5.574, 0.013, 15.439], [5.555, 5.764, 15.45], [5.551, 11.51, 15.465], [5.577, 17.274, 15.441], [3.894, 1.15, 15.911], [3.871, 6.907, 15.918], [3.871, 12.67, 15.937], [3.909, 18.426, 15.907], [4.475, 4.027, 15.913], [4.448, 9.799, 15.965], [4.451, 15.555, 15.922], [4.5, 21.286, 15.889], [2.866, 5.454, 17.503], [2.878, 11.216, 17.526], [2.926, 17.016, 17.461], [2.903, 22.748, 17.504], [5.481, 2.583, 17.503], [5.443, 8.347, 17.553], [5.453, 14.12, 17.467], [5.52, 19.864, 17.468], [2.18, 3.093, 17.466], [2.149, 8.861, 17.487], [2.135, 14.672, 17.49], [2.205, 20.389, 17.458], [0.639, 0.236, 17.445], [0.607, 5.995, 17.456], [0.624, 11.767, 17.487], [0.658, 17.473, 17.469], [4.384, 4.121, 18.897], [4.344, 9.91, 18.982], [4.377, 15.69, 18.899], [4.447, 21.405, 18.86], [3.987, 1.256, 18.91], [3.933, 7.005, 18.904], [3.991, 12.82, 18.886], [4.03, 18.554, 18.88], [0.064, 22.988, 19.387], [0.016, 5.695, 19.385], [0.017, 11.497, 19.415], [0.042, 17.267, 19.401], [2.779, 2.829, 19.414], [2.725, 8.567, 19.428], [2.778, 14.379, 19.395], [2.831, 20.141, 19.399], [1.056, 1.786, 19.782], [0.995, 7.516, 19.824], [1.162, 13.247, 19.958], [1.16, 19.032, 19.792], [1.734, 4.67, 19.781], [1.656, 10.374, 19.844], [1.694, 16.165, 20.053], [1.812, 21.982, 19.79], [6.518, 24.666, 21.782], [4.365, 23.528, 21.999], [7.841, 22.298, 21.734], [7.388, 27.837, 21.773], [5.151, 26.839, 21.952], [8.686, 25.675, 22.144], [6.048, 30.276, 21.78], [9.516, 29.035, 21.962], [6.873, 33.299, 21.827], [4.645, 32.373, 21.935], [8.225, 31.156, 22.153], [7.55, 36.598, 21.937], [5.438, 35.576, 22.028], [8.944, 34.506, 21.933], [6.188, 38.861, 21.897], [4.116, 37.695, 22.021], [6.965, 42.133, 21.802], [4.83, 41.054, 22.051], [8.389, 39.836, 21.744], [5.611, 44.362, 21.98], [9.146, 43.182, 22.1], [8.213, 24.004, 23.744], [6.126, 22.97, 23.693], [3.965, 21.882, 23.77], [9.047, 27.392, 23.773], [6.915, 26.273, 23.723], [4.838, 25.139, 23.778], [7.736, 29.491, 23.75], [5.645, 28.467, 23.675], [8.515, 32.88, 23.782], [6.418, 31.747, 23.746], [4.345, 30.627, 23.773], [9.28, 36.106, 23.784], [7.186, 34.99, 23.75], [5.1, 33.905, 23.748], [7.946, 38.325, 23.723], [5.868, 37.218, 23.778], [8.708, 41.54, 23.756], [6.632, 40.487, 23.712], [4.514, 39.381, 23.744], [7.406, 43.794, 23.715], [5.329, 42.675, 23.788], [6.524, 24.602, 25.596], [4.404, 23.506, 25.596], [7.849, 22.41, 25.596], [7.319, 27.891, 25.596], [5.199, 26.795, 25.596], [8.644, 25.699, 25.596], [5.994, 30.084, 25.596], [9.439, 28.987, 25.596], [6.789, 33.372, 25.596], [4.669, 32.276, 25.596], [8.114, 31.18, 25.596], [7.584, 36.661, 25.596], [5.464, 35.565, 25.596], [8.909, 34.469, 25.596], [6.259, 38.854, 25.596], [4.139, 37.757, 25.596], [7.054, 42.142, 25.596], [4.934, 41.046, 25.596], [8.379, 39.95, 25.596], [5.729, 44.335, 25.596], [9.174, 43.238, 25.596], [8.246, 24.054, 27.376], [6.126, 22.958, 27.376], [4.007, 21.862, 27.376], [9.041, 27.343, 27.376], [6.921, 26.247, 27.376], [4.802, 25.15, 27.376], [7.716, 29.535, 27.376], [5.596, 28.439, 27.376], [8.511, 32.824, 27.376], [6.392, 31.728, 27.376], [4.272, 30.632, 27.376], [9.306, 36.113, 27.376], [7.186, 35.017, 27.376], [5.066, 33.92, 27.376], [7.981, 38.305, 27.376], [5.862, 37.209, 27.376], [8.776, 41.594, 27.376], [6.656, 40.498, 27.376], [4.536, 39.402, 27.376], [7.451, 43.787, 27.376], [5.332, 42.69, 27.376]]}, "notes_on_the_results": {"warnings": ["The ceramic's top, from which the height is taken, is at its highest O, and 0.22 Å above the bare face's. Of the atoms in its outer 1 Å, 2 of 16 O have risen by 0.13 to 0.22 Å and 7 of 16 O have sunk by 0.11 to 0.15 Å. The rest have kept their heights within 0.1 Å."]}, "run_times": ["search of a film's placings with PET-MAD (244 atoms): 245 s on 16 vCPUs (AMD EPYC).", "r²SCAN+rVV10 relaxation of a slab (244 atoms): 602 s on 60 vCPUs (AMD EPYC).", "r²SCAN+rVV10 relaxation of a slab, 4 runs (84 to 160 atoms): 72 to 633 s each on 16 vCPUs (AMD EPYC).", "r²SCAN+rVV10 levels of a slab (244 atoms): 190 s on 60 vCPUs (AMD EPYC)."]}